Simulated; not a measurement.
{"formula": "AlAs", "crystal": "AlAs", "space_group": "F-43m", "property": "how much a point defect lowers the lattice thermal conductivity", "of": {"defect": "C on Al's site", "site": "4a (0, 0, 0)", "charge": 1, "unpaired_electrons": 0, "guest's_distance_from_that_site_in_r²SCAN_Å": 0.0, "masses_amu": {"C": 12.0, "Al": 27.0}, "1e20_per_cm3_as_percent_of_the_atoms": 0.23}, "series": ["Defects on Al's site in AlAs, at a charge of +1, as scatterers of heat", "C on Al's site in AlAs, at each charge, as a scatterer of heat", "C on Al's site in different crystals, at a charge of +1, as a scatterer of heat"], "method": {"programs": "VASP 6.6.1 for the forces, phono3py 4.13 for three-phonon scattering and the Boltzmann equation, FourPhonon 1.3 for four-phonon scattering, and our own scripts for the sum over the three lowest branches, isotope scattering (by Tamura's formula), relaxations, force constants and T-matrix", "steps": ["The defect's spin and starting structure were taken from a separate search of ours in VASP, among several structures. By that search's energies in r²SCAN, set against HSE06's band edges, this is its stable charge for Fermi levels from 0 to 1.25 eV above the valence-band top, in a gap of 2.09 eV.", "It was relaxed in r²SCAN in supercells of 64 and 216 sites, and from r²SCAN's structure in HSE06 and in PBEsol in 64, each at that method's own lattice constants, in a uniform background charge. Since one k-point can distort a defect in the small supercell, r²SCAN relaxed it there with 4 symmetric ones, and the force that one alone then leaves was taken out of the other two methods' relaxations. Its distances and stretching constants are given for the large supercell in r²SCAN, and for the small one in the other two.", "In each of those, force constants were calculated for the guest and its first neighbours, and for any far-moved or spin-bearing atoms and their neighbours, by moves of ±0.02 Å, with symmetry used for equivalent atoms. In r²SCAN's small supercell that was done for the nearest 17 atoms, out to about the second neighbours, and every method takes the outer ones' part from there. HSE06 and PBEsol take the change from the small supercell to the large one from r²SCAN. Further out, to about 11 Å, the change in the force constants comes from the defect's strain and the pure crystal's third-order constants.", "Each phonon's rate of scattering is the T-matrix's, which holds to all orders for one defect in an endless crystal (after Mingo and others, 2010). It's averaged over the defect's orientations, multiplied by the concentration, and added to the phonon's other rates. A rate that is given for a frequency is a weighted mean over the phonons within about 12% of it, each scaled to it as the fourth power (or within about 20% and as the square, for the pure crystal's). So near a sharp resonance it can be far from the rate at that very frequency. Mass and bonds interfere, so their separate parts don't add up to the whole. A resonance here is a frequency at which one scattering channel's phase shift rises through an odd multiple of π/2, where that channel scatters as strongly as it can. It may be sharp or very broad, and is counted only if the shift goes on by at least 0.1π before it falls back. The shifts are found with the crystal's spectrum smoothed over about 0.2% of its highest frequency, so a resonance that needs a sharper feature of that spectrum, such as a flat band's edge, isn't counted. In 200 tests on coarser grids of frequencies and wavevectors, 96% gave the same result within 3%. In the others the lowest resonance moved by up to 60%, or was found on only one grid.", "The pure crystal was relaxed in each method, at 0 K and with no thermal expansion. HSE06's was relaxed in r²SCAN with the hybrid's change in the forces and stress added, as found in a supercell of 64 atoms.", "Its harmonic force constants come from moving each atom by ±0.02 Å, in r²SCAN in a supercell of 216 atoms. HSE06's and PBEsol's are those, plus the method's own difference from r²SCAN in 64 atoms. Each supercell has one k-point, away from Γ, and a cutoff of 420 eV. The dipoles' long-range part has VASP's Born charges in PBEsol, and the electronic permittivity in r²SCAN from our DFT code. It's multiplied by 0.99 in HSE06 and 0.89 in PBEsol, as fitted to their distant force constants.", "Its third- and fourth-order constants were fitted to the forces in small, randomly shaken supercells, in r²SCAN and in PBEsol. HSE06 has no fit of its own. It takes r²SCAN's, with the third order multiplied by 1.01, the ratio of the two methods' cubic forces in one shaken supercell.", "The conductivity is the lattice's alone, with three-phonon, four-phonon and natural isotope scattering, and is a mean over directions unless one is named. Relaxation times were summed over a mesh of 29,791 wavevectors, except in the three lowest branches, which our own script summed over 6,000 distinct ones that crowd towards Γ. There the three- and four-phonon rates are interpolated, with the three-phonon ones near Γ calculated on meshes two and four times as fine. For longer waves than were calculated, both are taken to fall as the square of the frequency. What the full solution of the Boltzmann equation adds to the relaxation times' result was taken from a mesh of 9,261 wavevectors, and the tunnelling between branches was added."], "known_error": "This method missed our pass mark against measurements at 300 K. For 11 impurities that give few free carriers, r²SCAN's added thermal resistivity is typically off by a factor of 1.6, either way, where the mark was 1.5. The worst three are off by 2.5 to 3, and the conductivity itself typically by 22%. Of 21 pairs of their samples that differ clearly, 15 are in the right order. A twelfth impurity gave no result. It's much worse for dopants that give free carriers. For five in Si, 3C-SiC and GaN, the measured added resistivity is typically four times r²SCAN's, and can be far more, probably because the carriers' own scattering is left out. So these values aren't those of a crystal with that many free carriers. The change in the force constants is cut off beyond the nearest atoms, in every method alike. Against r²SCAN's own forces for a frozen sound wave, on ten dopants, that put the bonds' part of the scattering off by about 10% in the middle of the acoustic band, and by a typical factor of 1.5 (2.7 at worst) at the lowest frequencies tested, either way. Against published calculations of 12 defects, r²SCAN's added resistivity is within 40% for nine. For three shallow dopants it's about two to four times smaller than theirs, which we haven't explained."}, "results": {"r²SCAN": {"mean_conductivity_at_300_K_without_free_carriers_W_per_m_K": {"pure": 99.9, "1e17 per cm³": 99.7, "1e18 per cm³": 97.9, "1e19 per cm³": 84.7, "1e20 per cm³": 49.7, "1e21 per cm³": 22.3}, "defects_per_cm3_that_lower_it_by": {"a tenth": 5.8e+18, "half": 9.8e+19}, "with_1e20_defects_per_cm3": {"fall_at_300_K_percent": 50, "added_thermal_resistivity_at_300_K_m_K_per_kW": 10, "conductivity_at_300_K_with_part_of_the_scattering_W_per_m_K": {"the change of mass alone": 91.0, "the change of the bonds alone": 50.4}, "other_conductivities_W_per_m_K": {"at 200 K": {"pure": 173, "with_defects": 72.1}, "at 400 K": {"pure": 68.4, "with_defects": 38.6}, "at 600 K": {"pure": 39.9, "with_defects": 26.8}, "with boundaries that limit free paths to 20 nm, at 300 K": {"pure": 9.52, "with_defects": 6.96}, "with boundaries that limit free paths to 100 nm, at 300 K": {"pure": 27.6, "with_defects": 15.5}, "with boundaries that limit free paths to 1000 nm, at 300 K": {"pure": 68.7, "with_defects": 32.0}}, "below_which_half_of_the_heat_is_carried_by_relaxation_times_at_300_K": {"frequency_THz": {"pure": 2.5}, "free_path_nm": {"pure": 350}}, "mean_scattering_rates_of_phonons_at_300_K_per_ns": {"0.5 THz": {"by_the_defects": 0.005, "by_their_mass_alone": 0.00062, "by_their_bonds_alone": 0.0043, "in_the_pure_crystal": 1.0}, "1 THz": {"by_the_defects": 0.12, "by_their_mass_alone": 0.011, "by_their_bonds_alone": 0.1, "in_the_pure_crystal": 3.3}, "1.5 THz": {"by_the_defects": 1.0, "by_their_mass_alone": 0.062, "by_their_bonds_alone": 0.94, "in_the_pure_crystal": 4.8}, "2 THz": {"by_the_defects": 6.9, "by_their_mass_alone": 0.26, "by_their_bonds_alone": 6.5, "in_the_pure_crystal": 7.1}, "3 THz": {"by_the_defects": 64, "by_their_mass_alone": 2.6, "by_their_bonds_alone": 62, "in_the_pure_crystal": 18}, "4 THz": {"by_the_defects": 89, "by_their_mass_alone": 3.7, "by_their_bonds_alone": 83, "in_the_pure_crystal": 54}}}, "lowest_resonance": "none up to 4.5 THz, below which over 90% of the pure crystal's heat is carried", "the_guest's_neighbours": [{"to": "4 As", "distance_Å": 2.12, "stretching_constant_eV_per_Å2": 3.9}], "Al's_neighbours_in_the_pure_crystal": [{"to": "4 As", "distance_Å": 2.46, "stretching_constant_eV_per_Å2": 5.8}], "principal_stiffnesses_against_moving_that_atom_alone_eV_per_Å2": {"C": [10.9, 10.9, 10.9], "Al in the pure crystal": [10.1, 10.1, 10.1]}}, "HSE06": {"mean_conductivity_at_300_K_without_free_carriers_W_per_m_K": {"pure": 99.6, "1e17 per cm³": 99.4, "1e18 per cm³": 97.5, "1e19 per cm³": 83.9, "1e20 per cm³": 48.5, "1e21 per cm³": 21.0}, "defects_per_cm3_that_lower_it_by": {"a tenth": 5.6e+18, "half": 9.2e+19}, "with_1e20_defects_per_cm3": {"fall_at_300_K_percent": 51, "added_thermal_resistivity_at_300_K_m_K_per_kW": 11, "conductivity_at_300_K_with_part_of_the_scattering_W_per_m_K": {"the change of mass alone": 90.9, "the change of the bonds alone": 49.2}, "other_conductivities_W_per_m_K": {"at 200 K": {"pure": 173, "with_defects": 70.4}, "at 400 K": {"pure": 68.3, "with_defects": 37.9}, "at 600 K": {"pure": 40.2, "with_defects": 26.4}, "with boundaries that limit free paths to 20 nm, at 300 K": {"pure": 9.58, "with_defects": 6.81}, "with boundaries that limit free paths to 100 nm, at 300 K": {"pure": 27.6, "with_defects": 14.9}, "with boundaries that limit free paths to 1000 nm, at 300 K": {"pure": 68.2, "with_defects": 30.9}}, "below_which_half_of_the_heat_is_carried_by_relaxation_times_at_300_K": {"frequency_THz": {"pure": 2.5}, "free_path_nm": {"pure": 360}}, "mean_scattering_rates_of_phonons_at_300_K_per_ns": {"0.5 THz": {"by_the_defects": 0.0065, "by_their_mass_alone": 0.00062, "by_their_bonds_alone": 0.0058, "in_the_pure_crystal": 1.1}, "1 THz": {"by_the_defects": 0.14, "by_their_mass_alone": 0.011, "by_their_bonds_alone": 0.13, "in_the_pure_crystal": 3.3}, "1.5 THz": {"by_the_defects": 1.2, "by_their_mass_alone": 0.063, "by_their_bonds_alone": 1.1, "in_the_pure_crystal": 4.5}, "2 THz": {"by_the_defects": 7.8, "by_their_mass_alone": 0.27, "by_their_bonds_alone": 7.3, "in_the_pure_crystal": 7.2}, "3 THz": {"by_the_defects": 70, "by_their_mass_alone": 2.8, "by_their_bonds_alone": 69, "in_the_pure_crystal": 19}, "4 THz": {"by_the_defects": 97, "by_their_mass_alone": 3.9, "by_their_bonds_alone": 91, "in_the_pure_crystal": 46}}}, "lowest_resonance": {"frequency_THz": 4.5}, "the_guest's_neighbours": [{"to": "4 As", "distance_Å": 2.11, "stretching_constant_eV_per_Å2": 4.8}], "Al's_neighbours_in_the_pure_crystal": [{"to": "4 As", "distance_Å": 2.46, "stretching_constant_eV_per_Å2": 5.9}], "principal_stiffnesses_against_moving_that_atom_alone_eV_per_Å2": {"C": [12.5, 12.5, 12.5], "Al in the pure crystal": [10.2, 10.2, 10.2]}}, "PBEsol": {"mean_conductivity_at_300_K_without_free_carriers_W_per_m_K": {"pure": 70.6, "1e17 per cm³": 70.5, "1e18 per cm³": 69.7, "1e19 per cm³": 62.6, "1e20 per cm³": 39.5, "1e21 per cm³": 18.0}, "defects_per_cm3_that_lower_it_by": {"a tenth": 8.5e+18, "half": 1.5e+20}, "with_1e20_defects_per_cm3": {"fall_at_300_K_percent": 44, "added_thermal_resistivity_at_300_K_m_K_per_kW": 11, "conductivity_at_300_K_with_part_of_the_scattering_W_per_m_K": {"the change of mass alone": 66.8, "the change of the bonds alone": 40.1}, "other_conductivities_W_per_m_K": {"at 200 K": {"pure": 122, "with_defects": 58.3}, "at 400 K": {"pure": 48.3, "with_defects": 30.2}, "at 600 K": {"pure": 28.2, "with_defects": 20.4}, "with boundaries that limit free paths to 20 nm, at 300 K": {"pure": 8.2, "with_defects": 5.76}, "with boundaries that limit free paths to 100 nm, at 300 K": {"pure": 21.5, "with_defects": 11.9}, "with boundaries that limit free paths to 1000 nm, at 300 K": {"pure": 47.8, "with_defects": 24.3}}, "below_which_half_of_the_heat_is_carried_by_relaxation_times_at_300_K": {"frequency_THz": {"pure": 2.1}, "free_path_nm": {"pure": 310}}, "mean_scattering_rates_of_phonons_at_300_K_per_ns": {"0.5 THz": {"by_the_defects": 0.0082, "by_their_mass_alone": 0.00079, "by_their_bonds_alone": 0.0072, "in_the_pure_crystal": 1.4}, "1 THz": {"by_the_defects": 0.22, "by_their_mass_alone": 0.014, "by_their_bonds_alone": 0.19, "in_the_pure_crystal": 3.4}, "1.5 THz": {"by_the_defects": 2.2, "by_their_mass_alone": 0.088, "by_their_bonds_alone": 2.0, "in_the_pure_crystal": 5.1}, "2 THz": {"by_the_defects": 21, "by_their_mass_alone": 0.47, "by_their_bonds_alone": 20, "in_the_pure_crystal": 14}, "3 THz": {"by_the_defects": 110, "by_their_mass_alone": 3.9, "by_their_bonds_alone": 110, "in_the_pure_crystal": 35}, "4 THz": {"by_the_defects": 110, "by_their_mass_alone": 4.8, "by_their_bonds_alone": 100, "in_the_pure_crystal": 43}}}, "lowest_resonance": {"frequency_THz": 4.2}, "the_guest's_neighbours": [{"to": "4 As", "distance_Å": 2.11, "stretching_constant_eV_per_Å2": 4.3}], "Al's_neighbours_in_the_pure_crystal": [{"to": "4 As", "distance_Å": 2.46, "stretching_constant_eV_per_Å2": 5.8}], "principal_stiffnesses_against_moving_that_atom_alone_eV_per_Å2": {"C": [11.1, 11.1, 11.1], "Al in the pure crystal": [9.6, 9.6, 9.6]}}}, "agreement": "At 300 K, 1e20 of these defects per cm³ lower the mean conductivity by 50% in r²SCAN, 51% in HSE06 and 44% in PBEsol. So the methods agree closely on the added resistivity, whose largest value is 1.10 times the smallest. Beside that of the Al that it replaces, the guest's mean stiffness is 8% higher in r²SCAN, 23% higher in HSE06 and 16% higher in PBEsol. In every method the change of the bonds alone scatters more than that of mass. The lowest resonance is at 4.5 THz in HSE06 and 4.2 THz in PBEsol, but r²SCAN has none in the range that was searched.", "structure": {"host": {"cell_in_Å": {"r²SCAN": {"a": 5.677}, "HSE06": {"a": 5.676}, "PBEsol": {"a": 5.682}}, "sites_in_r²SCAN": [["Al", "4a", 0.0, 0.0, 0.0], ["As", "4c", 0.25, 0.25, 0.25]], "starting_structure": "a measured one from the Crystallography Open Database"}, "the_guest's_place_in_r²SCAN_as_fractions_of_the_cell": [0.0, 0.0, 0.0], "nearby_atoms_in_r²SCAN_in_Å_from_the_guest_with_x_along_a_and_y_in_the_plane_of_a_and_b": [["C", 0.0, 0.0, 0.0], ["As", 1.22, 1.22, 1.22], ["As", -1.22, -1.22, 1.22], ["As", -1.22, 1.22, -1.22], ["As", 1.22, -1.22, -1.22], ["Al", 2.78, 2.78, -0.05], ["Al", -2.78, -2.78, -0.05], ["Al", -2.78, -0.05, -2.78], ["Al", 0.05, 2.78, -2.78], ["Al", 2.78, -0.05, 2.78], ["Al", 0.05, -2.78, 2.78], ["Al", 2.78, -2.78, 0.05], ["Al", -0.05, -2.78, -2.78], ["Al", 2.78, 0.05, -2.78], ["Al", -2.78, 2.78, 0.05], ["Al", -2.78, 0.05, 2.78], ["Al", -0.05, 2.78, 2.78]]}, "notes": {"on all the methods": ["These values are for this defect alone, spread at random, with no clusters or precipitates. The higher concentrations may be far more than the crystal can dissolve.", "A charged defect comes with free carriers or with other defects that balance its charge, and their own scattering is left out, as is any heat that carriers conduct. For a shallow dopant, the free carriers can scatter more than the dopant does.", "The charge's pull on the ions is included only within the supercell. In 16 tests in r²SCAN, carrying it on to 11 Å by Coulomb's law typically raised the added resistivity by about 10% (from −4 to +21%), so it's probably a little low here, unless other charges screen that pull. The rates at the lowest frequencies typically rose by half, and at most nearly threefold, while some others fell. In 56 more tests it moved the lowest resonance by over 10% in about a tenth, and at most by a factor of two.", "Spin–orbit coupling is left out.", "In r²SCAN, the added resistivity at 1e20 per cm³ changes by 0.78% without the finest mesh of wavevectors, by relaxation times, and by 0.24% if the second neighbours' own force constants come from the strain alone.", "The pure crystal's own force constants and scattering rates were calculated once beforehand, in 100 core-hours, which the runs below leave out.", "VASP prints its BRMIX warning once in a charged cell's first, rough run, since that starts from neutral atoms' density. That one is harmless."]}, "run_times": ["r²SCAN relaxation in VASP, 2 runs (64 to 216 atoms): 359 to 1,439 s each on 32 vCPUs (AMD EPYC, Intel Xeon).", "r²SCAN relaxation in VASP (64 atoms): 74 s on 16 vCPUs (AMD EPYC).", "r²SCAN force constants in VASP (64 atoms): 706 s on 16 vCPUs (AMD EPYC).", "the change in the force constants, and the supercell's stability, 4 runs: 1 to 2 s each on 4 vCPUs (AMD EPYC, Intel Xeon).", "r²SCAN force constants in VASP, 2 runs (216 atoms): 1,293 to 1,420 s each on 32 vCPUs (AMD EPYC, Intel Xeon).", "the T-matrix, and the Boltzmann equation in phono3py, 3 runs: 474 to 497 s each on 16 vCPUs (AMD EPYC).", "the scattering's phase shifts, for any resonances, 3 runs: 69 to 81 s each on 16 vCPUs (AMD EPYC, Intel Xeon).", "HSE06 relaxation in VASP (64 atoms): 323 s on 16 vCPUs (AMD EPYC).", "HSE06 force constants in VASP (64 atoms): 1,290 s on 16 vCPUs (AMD EPYC).", "PBEsol relaxation in VASP (64 atoms): 63 s on 16 vCPUs (Intel Xeon).", "PBEsol force constants in VASP (64 atoms): 237 s on 16 vCPUs (AMD EPYC)."]}